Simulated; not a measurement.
{"formula": "K3AlSe3", "space_group": "P2_1/c", "property": "spin–orbit splittings at the band edges", "method": {"name": "r²SCAN with spin–orbit coupling", "program": "dft", "known_error": "In our tests on 11 semiconductors with no atom heavier than tellurium, r²SCAN's split-off energies were typically 5% under the measured ones (in Carrier and Wei, arXiv:cond-mat/0403409), while its gaps are usually too narrow, and its spin splittings have had only one test against measurement (Sakano et al., arXiv:1205.3005)."}, "notes": ["The bands, and so the gap, were made self-consistent with spin–orbit coupling, with no atom moved.", "The crystal has an inversion, which with time reversal keeps every level twofold, so no band's spins are split.", "Coordinates of k are in the reciprocal axes of the conventional cell.", "The remaining notes are on the crystal's structure and ground state.", "The gap in r²SCAN+rVV10 is typically 20 to 30% too narrow, by our tests."], "values": {"r²SCAN_gap_without_the_coupling_eV": 3.16, "r²SCAN_gap_with_the_coupling_eV": 3.14, "valence_top_at": "near k = (0.54, 0, −0.29)", "conduction_bottom_at": "Γ", "valence_spin_splitting_meV": 0, "valence_spin_splitting_coefficient_α_eV_Å": 0, "conduction_spin_splitting_meV": 0, "conduction_spin_splitting_coefficient_α_eV_Å": 0}, "structure": {"cell": {"a": 7.998, "b": 12.788, "c": 10.427, "beta": 127.48}, "sites": [["K", "4e", 0.1192, 0.1265, 0.4771], ["K", "4e", 0.1528, 0.0868, 0.8909], ["K", "4e", 0.372, 0.6855, 0.5794], ["Al", "4e", 0.4351, 0.06, 0.3385], ["Se", "4e", 0.1432, 0.1749, 0.1862], ["Se", "4e", 0.3478, 0.6128, 0.8767], ["Se", "4e", 0.3727, 0.5515, 0.2646]], "relaxed_in": "r²SCAN+rVV10", "starting_structure": "a calculated one from the Materials Project"}, "ground_state": {"method": "r²SCAN+rVV10", "program": "dft", "energy_above_hull_meV_per_atom": 0, "magnetic_order": "none"}, "notes_on_the_results": {"notes": ["Without the coupling, neither edge is a threefold level that lies clear of the other bands, so no split-off energy is given."]}, "run_times": {"this_property": ["r²SCAN single point (28 atoms, 12 k-points): 19 s on 4 vCPUs (AMD EPYC).", "r²SCAN single point (28 atoms, 48 k-points): 18 s on 16 vCPUs (AMD EPYC).", "r²SCAN single point with band energies, 2 runs (28 atoms, 12 k-points): 14 s (bands at 15 k-points) and 30 s (bands at 49 k-points) on 16 vCPUs (AMD EPYC).", "r²SCAN+SOC single point with band energies (28 atoms, 12 k-points, with a search for the band edges over many further k-points): 34 s on 16 vCPUs (AMD EPYC).", "Together these used 27 vCPU-minutes."]}}